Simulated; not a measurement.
{"formula": "Ag4TeS4", "space_group": "I4/m", "property": "electric field gradients and quadrupole couplings", "method": {"name": "r²SCAN", "program": "dft", "known_error": "In our tests on 74 crystals, 83 quadrupole couplings of various elements lay typically 10% from the measured ones, and within 25% four times in five, though small ones can be far off."}, "notes": ["The gradients are for atoms at rest. Vzz is the tensor's principal value of largest size. A coupling is the size of eQVzz/h, for the isotope's tabulated quadrupole moment Q (Stone, IAEA, INDC(NDS)-0833, 2021).", "Spin–orbit coupling is left out, which can move the gradients at and beside Te. In our tests it moved some heavy elements' by next to nothing, and Bi's in Bi₂Se₃ by over half."], "caution": "Some of these results are doubtful; see the notes after them.", "structure": {"cell": {"a": 10.472, "c": 3.902}, "sites": [["Ag", "8h", 0.1597, 0.3392, 0], ["Te", "2a", 0, 0, 0], ["S", "8h", 0.0535, 0.7555, 0]], "relaxed_in": "r²SCAN", "starting_structure": "a calculated one from the Alexandria database"}, "values": {"sites": {"Ag": {"Vzz_1e21_V_per_m2": 10.9, "asymmetry": 0.69}, "Te": {"Vzz_1e21_V_per_m2": -71.0, "asymmetry": 0.0}, "S": {"Vzz_1e21_V_per_m2": 5.59, "asymmetry": 0.78, "Vzz_axis": "at right angles to c (towards a neighbouring Te)", "isotope": "33S", "quadrupole_coupling_size_MHz": 9.37, "highest_NQR_line_MHz": 5.14}}}, "ground_state": {"method": "r²SCAN", "program": "dft", "energy_above_hull_meV_per_atom": 91, "magnetic_order": "none"}, "notes_on_the_results": {"notes": ["By Löwdin's projections, S's p orbital along the axis of Vzz holds 1.46 electrons, and the two across it 1.67 each on average. These counts move charge from anions to cations, so they compare only between sites with like neighbours, and to about 0.03 electron. In our tests such counts followed large changes of a gradient, but not always those of about 10%.", "At Ag and Te, a coarser mesh of k-points may change the gradient by up to a quarter, or by 0.04 × 10²¹ V/m² where it is small."]}, "run_times": {"this_property": ["r²SCAN single point with electric field gradients, 2 runs (9 atoms): 13 s (1,029 k-points) and 21 s (2,187 k-points) on 16 vCPUs (AMD EPYC).", "r²SCAN single point (9 atoms, 648 k-points): 14 s on 16 vCPUs (AMD EPYC).", "Together these used 13 vCPU-minutes."]}}